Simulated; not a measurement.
{"series": "The residual resistivity of amorphous Ti–W–N with about 25 at.% N", "what_changes": "the share of W, in place of Ti", "about": "These values are gathered from the members' own records, and the series may have further members that aren't given here. A pair of members is compared in the methods that have both. The methods disagree on it if two put it in opposite orders, each by more than any stated margin, and it's otherwise too close to tell if one is within that margin. Signs are counted likewise. A percentage is null where the mean size is within the margin. Agreement between methods doesn't show that they're right.", "quantities": [{"quantity": "the residual resistivity, in µΩ·cm", "methods_and_checks": ["The Kubo–Greenwood formula on plane-wave DFT in VASP, with our own extrapolation from an added scattering rate η to none, in three glasses of about 140 atoms that a learned potential quenched, with their atoms at rest after relaxations by a learned potential and then PBEsol. The cells' scatter leaves a value unsure by several per cent or more, in all the methods alike, so close members' order is unsure. We haven't tested the size of the glass's cell, or the speed of its quench. This method missed its lab check on glasses. r²SCAN (or PBEsol, for one with moments) was off by a factor of 1.5 on average, where our limit for passing is 1.35, against the measured resistivities of 14 amorphous alloys of transition metals with Si, Al or N. It was too low for 12 of them, and sevenfold too low for the richest in Si. It also put two of Ti with Si in the wrong order, among three pairs that differ only in composition. All were of two elements, only one had N, and none had Cu, Ru, Rh, Ir, B, C, O or two transition metals."], "members": [{"member": "15.0 at.% W", "r²SCAN": 200.0, "PBEsol": 184.0, "LDA": 179.0}, {"member": "30.0 at.% W", "note": "Its elements have begun to part, on the scale of the whole cell, so the value may depend on the cell's size.", "r²SCAN": 189.0, "PBEsol": 173.0, "LDA": 169.0}, {"member": "45.0 at.% W", "note": "Its elements have begun to part, on the scale of the whole cell, so the value may depend on the cell's size.", "r²SCAN": 187.0, "PBEsol": 173.0, "LDA": 169.0}], "agreement": {"margin": 10.0, "all methods": {"on_each_member's_sign": {"agree": 3, "disagree": 0}, "on_each_pair's_order": {"agree": 0, "disagree": 0, "too_close_to_tell": 3}}, "PBEsol against r²SCAN": {"on_each_member's_sign": {"agree": 3, "disagree": 0}, "on_each_pair's_order": {"agree": 2, "disagree": 0, "too_close_to_tell": 1}, "mean_difference": -15.3, "mean_absolute_difference_as_percent_of_the_mean_size": 8.0, "mean_absolute_difference_in_changes_between_members_as_percent_of_their_mean_size": null}, "LDA against r²SCAN": {"on_each_member's_sign": {"agree": 3, "disagree": 0}, "on_each_pair's_order": {"agree": 0, "disagree": 0, "too_close_to_tell": 3}, "mean_difference": -19.7, "mean_absolute_difference_as_percent_of_the_mean_size": 10.2, "mean_absolute_difference_in_changes_between_members_as_percent_of_their_mean_size": null}}}]}